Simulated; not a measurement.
{"formula": "Al4B6O15", "space_group": "R3", "property": "doping limits", "method": {"name": "r²SCAN supercells of the charged native defects, at one k-point, corrected for their size, and set against HSE06's band edges", "program": "VASP 6.6.1, with our DFT code for the band edges and the permittivity, and pydefect 0.10.1 for the correction", "known_error": "Where two crystals' limits differed by 0.75 eV or more, the one with the lower value had reached the higher measured carrier density in 26 of 26 p-type pairs, mostly against three oxides, and 36 of 47 n-type ones, and in wide gaps the limits can be too hopeful by 0.7 eV or more."}, "notes": ["A limit is the Fermi level at which the first of these native defects costs nothing, and says nothing of whether a dopant dissolves or is shallow.", "The remaining notes are on the crystal's structure and ground state.", "The gap in r²SCAN is typically 20 to 30% too narrow, by our tests."], "caution": "Some of these results are doubtful; see the notes after them.", "structure": {"cell": {"a": 11.44, "c": 6.48}, "sites": [["Al", "3a", 0, 0, 0], ["Al", "9b", 0.0243, 0.7675, 0.0578], ["B", "9b", 0.185, 0.0422, 0.3136], ["B", "9b", 0.1968, 0.1356, 0.6579], ["O", "9b", 0.0578, 0.155, 0.1805], ["O", "9b", 0.0702, 0.6844, 0.2594], ["O", "9b", 0.1549, 0.1176, 0.8594], ["O", "9b", 0.1622, 0.0274, 0.5254], ["O", "9b", 0.1748, 0.7979, 0.8999]], "relaxed_in": "r²SCAN", "starting_structure": "a calculated one from the Materials Project"}, "values": {"host_band_gap_eV": 7.76, "p_type_limit_above_valence_band_eV": 0.56, "n_type_limit_below_conduction_band_eV": 1.84, "growth_for_these_limits": "the best for each doping", "are_only_lower_bounds": true}, "ground_state": {"method": "r²SCAN", "program": "our DFT code", "energy_above_hull_meV_per_atom": 0, "magnetic_order": "none"}, "notes_on_the_results": {"notes": ["The limits are from vacancies of Al, B and O; the vacancy of a whole B₂O₅ ion; interstitial Al, B and O; the antisites O on Al, O on B, Al on O and B on O. Of the sites of O, only three were calculated. Net charges are in brackets, with any spin. With its electrons paired, each is taken at its usual charges, or, if it has none, at growing charges of both signs, up to one that is too great for it, and beyond 4 only as far as its ions' full charges lead. Unpaired electrons are tried where one of those states has a level for them. A listed state needn't be the defect's stable one anywhere in the gap, and at a high charge may include carriers that the host traps beside it. No molecular ion was calculated as an interstitial. The supercell has 100 atoms, and its images lie 10.9 Å apart. There, at one mean-value k-point, away from Γ, VASP relaxed 144 defect structures with PBEsol, and then, with r²SCAN, each defect's best at each charge that it held. A relaxation stops, often at its first step in the second functional, once it is predicted to gain under 4 meV more in the first or 8 meV in the second, and that gain is counted. One that runs out of steps may have up to 50 meV left. The size correction (after Kumagai and Oba) uses a static permittivity of 5.2 to 6.0 by axis.", "Aligned by the mean electrostatic potential, HSE06's valence-band top lies 0.90 eV below r²SCAN's, and its conduction-band bottom 0.27 eV above r²SCAN's, whose gap is 6.59 eV with the supercell's settings. The chemical potentials are bounded by the crystal's competing phases, calculated in our DFT code with r²SCAN at 0 K, and by O₂ at 1000 K and 1 bar, with free energies from CODATA and the NIST-JANAF tables. Any lower form of its own formula is ignored.", "p-type limit: 0.56 eV, counted from the valence-band top into the gap. With the Fermi level there, the O vacancy (2+) costs nothing. This is in the growth that favours p-type doping most, with chemical potentials, counted from the elements at 0 K, of −6.81 eV for Al, −4.71 eV for B and −1.10 eV for O, in equilibrium with O₂ gas at 1000 K and 1 bar and solid B₂O₃ from the Materials Project.", "In that growth, with the Fermi level at the valence-band top, the formation energies, in the order in which the donors would pin it, are −1.12 eV for the O vacancy (2+), −1.28 eV for interstitial Al (3+), −0.10 eV for the B₂O₅ vacancy (4+), 0.67 eV for interstitial B (3+), 1.13 eV for Al on O (5+), 2.49 eV for Al on O (4+, spin 1/2), 3.29 eV for B on O (5+), 2.82 eV for the B₂O₅ vacancy (3+, spin 1/2), 3.78 eV for B on O (4+, spin 1/2), 2.18 eV for interstitial Al (2+, spin 1/2), 3.33 eV for Al on O (3+), 3.95 eV for B on O (3+), 3.86 eV for interstitial B (2+, spin 1/2), 2.21 eV for the O vacancy (+, spin 1/2), 6.69 eV for B on O (2+, spin 1/2), 6.78 eV for Al on O (2+, spin 1/2), 4.96 eV for O on B (+), 6.88 eV for O on Al (+, spin 1), 9.02 eV for B on O (+) and 11.16 eV for Al on O (+). Around the O vacancy (2+), one B atom nearby moves 1.0 Å away from the site, and then has 3 O at 1.33 to 1.55 Å.", "n-type limit: 1.84 eV, counted from the conduction-band bottom into the gap. With the Fermi level there, interstitial O (2−) costs nothing. This is in the growth that favours n-type doping most, with chemical potentials, counted from the elements at 0 K, of −2.13 eV for Al, −0.19 eV for B and −4.16 eV for O, in equilibrium with solid B₆O from the Materials Project and solid Al₈O₅(BO₄)(BO₃)₃.", "In that growth, with the Fermi level at the conduction-band bottom, the formation energies, in the order in which the acceptors would pin it, are −3.68 eV for interstitial O (2−), −4.57 eV for the Al vacancy (3−), −4.84 eV for O on Al (5−), −2.68 eV for the B vacancy (3−), −2.90 eV for O on Al (4−, spin 1/2), −3.04 eV for O on B (5−), −0.77 eV for O on B (4−, spin 1/2), 0.12 eV for the Al vacancy (2−, spin 1/2), 0.54 eV for the B vacancy (2−, spin 1/2), 0.95 eV for B on O (3−), 1.24 eV for O on Al (3−), 0.56 eV for interstitial O (−, spin 1/2), 1.65 eV for B on O (2−, spin 1/2), 2.54 eV for O on B (3−), 3.44 eV for Al on O (3−), 4.60 eV for Al on O (4−, spin 1/2), 4.20 eV for Al on O (2−, spin 1/2), 5.11 eV for O on B (2−, spin 1/2), 5.58 eV for O on Al (2−, spin 1/2), 3.45 eV for B on O (−), 5.42 eV for Al on O (−), 8.31 eV for O on B (−) and 10.06 eV for O on Al (−). Where a defect costs more at a greater charge, by these energies it never takes that charge with the Fermi level in the gap. Interstitial O (2−) has 2 B at 1.43 Å.", "HSE06 often falls short in a gap this wide. DD-RSH-CAM, a hybrid whose exact exchange follows the crystal's screening in r²SCAN, puts the band edges 10.4 eV apart, by our DFT code and without spin–orbit coupling. In oxides that is often 0.5 eV or more too wide. With its edges in place of HSE06's, the same defects would give a p-type limit of 2.48 eV and an n-type limit of 2.59 eV. That can't be trusted across so large a difference, but the limits from HSE06 are probably too hopeful.", "O on Al (3+), O on Al (2+), O on B (3+) and O on B (2+) are left out, since each doesn't hold that charge here, and takes electrons from the valence band or from distant atoms. Whether a defect holds a charge was tested only in PBEsol or r²SCAN, so a state that is left out might be held with the Fermi level between r²SCAN's band edge and HSE06's. The p-type limit lies beyond r²SCAN's own band edge, so such a state could pin the Fermi level sooner.", "A self-trapped hole in the perfect crystal, which isn't counted here, costs nothing with the Fermi level 0.89 eV above the valence-band top, so by this method it pins the Fermi level there first."]}, "run_times": {"this_property": ["Our DFT code, r²SCAN single point (25 atoms, 54 k-points): 15 s on 4 vCPUs (AMD EPYC).", "Our DFT code, HSE06 single point (25 atoms, 3×3×3 k-mesh): 25 s on 16 vCPUs (AMD EPYC).", "Our DFT code, r²SCAN single point with band energies (25 atoms, 80 k-points, bands at 4 k-points): 16 s on 4 vCPUs (AMD EPYC).", "Our DFT code, r²SCAN DFPT Γ-point phonons, permittivity and Born charges with their ground state (25 atoms, 54 k-points, further k-points of its own for the field's response): 46 s on 16 vCPUs (AMD EPYC).", "pydefect, finite-size charge corrections, 188 runs: 2 to 3 s each on 4 vCPUs, summing to 6.7 min.", "Our DFT code, r²SCAN DFPT permittivity and Born charges with their ground state (25 atoms, 54 k-points, further k-points of its own for the field's response): 9 s on 16 vCPUs (AMD EPYC).", "Our DFT code, RPA@r²SCAN dielectric matrix at one q-point with its ground state (25 atoms, 2 k-points, 1,021 empty bands, 150 eV screening cutoff): 19 s on 16 vCPUs (AMD EPYC).", "Our DFT code, DD-RSH-CAM single point (25 atoms, 3×3×3 k-mesh): 38 s on 16 vCPUs (AMD EPYC).", "Its runs, timed or not, include those on the perfect crystal, and any on an element, but not those behind its hull of competing phases."]}}